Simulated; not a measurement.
{"formula": "Zr4PdZn", "space_group": "I422", "property": "electric field gradients and quadrupole couplings", "method": {"name": "r²SCAN", "program": "our DFT code", "known_error": "In our tests on 74 crystals, 83 quadrupole couplings of various elements lay typically 10% from the measured ones, and within 25% four times in five, though small ones can be far off."}, "notes": ["The gradients are for atoms at rest. Vzz is the tensor's principal value of largest size. A coupling is the size of eQVzz/h, for the isotope's tabulated quadrupole moment Q (Stone, IAEA, INDC(NDS)-0833, 2021).", "The gradient at Pd is what is left of large parts that cancel. In our repeats of gradients over 0.3 × 10²¹ V/m² that passed our other checks, our DFT code's and VASP's sizes differed by over a quarter at 3 of 36 sites of Pd and 12 of 55 of Pt."], "caution": "Some of these results are doubtful; see the notes after them.", "values": {"sites": {"Zr": {"Vzz_1e21_V_per_m2": -6.45, "asymmetry": 0.51, "isotope": "91Zr", "quadrupole_coupling_size_MHz": 27.4, "highest_NQR_line_MHz": 7.86}, "Pd": {"Vzz_1e21_V_per_m2": -1.35, "asymmetry": 0.0, "isotope": "105Pd", "quadrupole_coupling_size_MHz": 21.6, "highest_NQR_line_MHz": 6.48}, "Zn": {"Vzz_1e21_V_per_m2": 3.17, "asymmetry": 0.0, "Vzz_axis": "along c (towards a neighbouring Pd)", "isotope": "67Zn", "quadrupole_coupling_size_MHz": 9.35, "highest_NQR_line_MHz": 2.81}}}, "structure": {"cell": {"a": 6.762, "c": 5.266}, "sites": [["Zr", "8j", 0.1561, 0.6561, 0.25], ["Pd", "2a", 0, 0, 0], ["Zn", "2b", 0, 0, 0.5]], "relaxed_in": "r²SCAN", "starting_structure": "a calculated one, made by putting other elements into a structure from the Materials Project or the Crystallography Open Database and relaxing it with the learned potential PET-OMat"}, "ground_state": {"method": "r²SCAN", "program": "our DFT code", "energy_above_hull_meV_per_atom": 25, "magnetic_order": "none"}, "notes_on_the_results": {"notes": ["At Zr and Pd, a coarser mesh of k-points may change the gradient by up to a quarter, or by 0.04 × 10²¹ V/m² where it is small.", "The remaining notes are on the crystal's structure and ground state.", "The crystal lies 25 meV per atom above another structure of this formula, one built by analogy with a form of Ti₄PdZn, in space group P4/mmm."]}, "run_times": {"this_property": ["Our DFT code, r²SCAN single point with electric field gradients (6 atoms, 16×16×16 k-mesh): 28 s on 16 vCPUs (Intel Xeon).", "Our DFT code, r²SCAN single point with electric field gradients (6 atoms, 1,536 k-points): 32 s on 4 vCPUs (Intel Xeon).", "Together these used 9.6 vCPU-minutes."]}}